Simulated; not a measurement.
{"formula": "ZrVO4F", "space_group": "C2/m", "property": "lattice thermal conductivity", "of": {"temperature_K": 300}, "method": {"name": "the phonons' Boltzmann equation with three-phonon, four-phonon and isotope scattering, and wave-like tunnelling between branches, on forces from r²SCAN", "program": "The DFT code, phono3py 4.13 and FourPhonon 1.3, with our own scripts for the force constants", "known_error": "In our test of r²SCAN near 300 K on 7 crystals with such strongly damped phonons, it was typically a factor of 1.4 from the measured value, and mostly too low."}, "notes": ["The crystal is taken as perfectly ordered, and any mixing of its elements on one kind of site, as in a solid solution, would usually lower the conductivity, and greatly if their masses differ widely.", "The conductivity is a mean over directions, for the perfect lattice as it is at 0 K, whether or not that survives to this temperature.", "The force constants were fitted to the forces in 100 randomly displaced supercells, with Born charges found by perturbation theory with r²SCAN.", "The strongest bonds set the cubic forces' share, which says little of a loosely held atom.", "The carriers' medians are weighted by the heat that each mode carries, and that of the free path needn't be the product of the other two. These medians follow whichever modes still carry the heat, so more scattering can raise them.", "Branches are counted from the lowest at each wavevector.", "The phonons' mesh has 630 wavevectors, and a listed mode's share of the heat is that of all its equivalent wavevectors together. The modes nearest Γ also stand for the longer waves that the mesh misses, so their shares, and those of the lowest frequencies, depend on the mesh. The four-phonon rates are sampled at random, so the lifetime and share of a mode that is scattered mostly that way can be far off.", "Tunnelling between branches is in the conductivity, and is left out of the shares of the heat and of the medians.", "An element's sites are numbered in the order in which the structure lists them.", "Wavevectors q are in the reciprocal axes of the conventional cell.", "The remaining notes are on the crystal's structure and ground state.", "In our tests on thirteen oxides of pentavalent V, the gap in r²SCAN was from 13% narrower than the measured one to 30% wider, and more often wider."], "caution": "Some of these results are doubtful; see the notes after them.", "values": {"conductivity_W_per_m_K": 2.8, "conductivity_by_axis_W_per_m_K": {"a": 3.1, "b": 2.4, "c": 2.9}, "principal_conductivities_W_per_m_K": [2.4, 2.9, 3.3], "isotopically_pure_conductivity_W_per_m_K": 2.8, "conductivity_in_100_nm_grains_W_per_m_K": 2.5, "conductivity_by_axis_within_one_100_nm_grain_W_per_m_K": {"a": 2.8, "b": 2.1, "c": 2.6}, "frequency_below_which_heat_is_carried_in_100_nm_grains_cm-1": {"50%": 97, "90%": 373}, "percent_of_heat_by_the_lowest_three_branches_in_100_nm_grains": 51, "lattice_thermal_diffusivity_mm2_per_s": 1.2, "isochoric_heat_capacity_MJ_per_m3_K": 2.31, "heat_carriers": {"median_free_path_nm": 4.8, "median_speed_km_per_s": 3.1, "median_lifetime_ps": 1.5, "percent_of_heat_capacity_that_carries_half_the_heat": 2.1}, "frequency_below_which_heat_is_carried_cm-1": {"50%": 82, "90%": 354}, "percent_of_heat_by_frequency_cm-1": {"0 to 100": 58, "100 to 200": 21, "200 to 300": 7, "300 to 400": 6, "400 to 500": 1, "500 to 600": 0, "600 to 700": 0, "700 to 800": 2, "over 800": 4}, "percent_of_heat_by_branch": {"1": 18, "2": 28, "3": 12, "4": 5, "5": 3, "6": 3, "7 to 42": 32}, "modes_that_carry_the_most_heat": [{"branch": 2, "at": "q = (0, 1/7, 1/9)", "equivalent_wavevectors": 4, "frequency_cm-1": 42, "speed_km_per_s": 5.2, "lifetime_ps": 10, "percent_of_heat": 2.8}, {"branch": 2, "at": "q = (1/5, 0, 0)", "equivalent_wavevectors": 2, "frequency_cm-1": 29, "speed_km_per_s": 3.7, "lifetime_ps": 31, "percent_of_heat": 2.8}, {"branch": 3, "at": "q = (0, 0, 1/9)", "equivalent_wavevectors": 2, "frequency_cm-1": 44, "speed_km_per_s": 7.3, "lifetime_ps": 9.7, "percent_of_heat": 2.5}, {"branch": 2, "at": "q = (0, 0, 1/9)", "equivalent_wavevectors": 2, "frequency_cm-1": 23, "speed_km_per_s": 3.8, "lifetime_ps": 33, "percent_of_heat": 2.3}, {"branch": 2, "at": "q = (1/5, 1/7, −1/9)", "equivalent_wavevectors": 4, "frequency_cm-1": 47, "speed_km_per_s": 4.1, "lifetime_ps": 8.2, "percent_of_heat": 1.4}, {"branch": 2, "at": "q = (1/5, 0, −1/9)", "equivalent_wavevectors": 2, "frequency_cm-1": 32, "speed_km_per_s": 4.1, "lifetime_ps": 13, "percent_of_heat": 1.4}, {"branch": 3, "at": "q = (0, 1/7, 0)", "equivalent_wavevectors": 2, "frequency_cm-1": 55, "speed_km_per_s": 7.1, "lifetime_ps": 4.3, "percent_of_heat": 1.3}, {"branch": 2, "at": "q = (1/5, 1/7, 0)", "equivalent_wavevectors": 4, "frequency_cm-1": 50, "speed_km_per_s": 4.6, "lifetime_ps": 5.9, "percent_of_heat": 1.3}], "heat_capacity_weighted_anharmonic_linewidth_percent_of_frequency": 4.9, "cubic_forces_at_classical_thermal_displacements_percent_of_harmonic": 14, "four_phonon_percent_of_heat_carrying_phonons_scattering": 21, "tunnelling_percent_of_conductivity": 23}, "structure": {"cell": {"a": 9.01, "b": 6.784, "c": 6.507, "beta": 108.56}, "sites": [["Zr", "4i", 0.2148, 0, 0.1036], ["V", "4i", 0.3476, 0, 0.71], ["O", "4i", 0.252, 0, 0.4448], ["O", "4i", 0.4578, 0, 0.2356], ["O", "8j", 0.2061, 0.3087, 0.1509], ["F", "4i", 0.0165, 0, 0.8296]], "relaxed_in": "r²SCAN", "starting_structure": "a calculated one from the Alexandria database"}, "ground_state": {"method": "r²SCAN", "program": "dft", "energy_above_hull_meV_per_atom": 0, "magnetic_order": "none"}, "notes_on_the_results": {"notes": ["The direction of the lowest principal value lies along b.", "The conductivity would be 29% higher without four-phonon scattering, and unchanged in the relaxation-time approximation.", "Our own correction for the longest sound waves, which phono3py's mesh samples poorly, gives 8% of the conductivity.", "The grains' walls are taken to scatter every phonon. The conductivity in grains includes 0.67 W/(m K) of tunnelling, which was calculated again with the walls' scattering added to the modes' widths. The values by axis within one grain include tunnelling.", "Tunnelling isn't calculated again for the mean values without four-phonon scattering and with one isotope of each element, but is held at 0.67 W/(m K).", "By the fitted force constants, the lowest optical mode at Γ is 73 cm⁻¹, with 75% of its kinetic energy on O (37% on O2 and 36% on O3) and 21% on F; and the lowest mode of the waves that double the cell, at q = (0, 0, 1/2), is 57 cm⁻¹, moving the atoms mostly along b, with 57% of its kinetic energy on O (35% on O2 and 21% on O3), 25% on Zr and 18% on V. A mode can be low because its atoms are heavy, so these shares needn't show which atom is held most loosely.", "At 300 K its phonons are strongly damped. Heat then also shifts their frequencies, which is left out, and can change the value by a third or more.", "A separate calculation of its harmonic spectrum, by frozen waves, found no imaginary mode at its own wavevectors."]}, "run_times": {"this_property": ["Drawing of randomly displaced supercells: 2 s on 4 vCPUs (AMD EPYC).", "r²SCAN single point, 72 runs: from 6 s (70 atoms, 4 k-points) to 20 s (70 atoms, 2×2×2 k-mesh) on 16 vCPUs, summing to 14 min.", "r²SCAN single point, 32 runs: from 10 s (42 atoms, 4 k-points) to 26 s (56 atoms, 6 k-points) on 4 vCPUs (AMD EPYC), summing to 10 min.", "r²SCAN DFPT permittivity and Born charges with their ground state (14 atoms, 48 k-points, further k-points of its own for the field's response): 14 s on 16 vCPUs (AMD EPYC).", "phono3py and FourPhonon, phonon Boltzmann transport with three-phonon scattering and randomly sampled four-phonon processes, after a fit of force constants to given forces (14 atoms, 630 three-phonon q-points): 11 min on 16 vCPUs (AMD EPYC).", "Together these used 7.2 vCPU-hours."]}}